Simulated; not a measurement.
{"formula": "Li4Ca(BO3)2", "space_group": "Pnnm", "property": "dielectric response", "method": {"name": "r²SCAN perturbation theory, at 0 K", "program": "dft", "known_error": "In our tests against measurements, in r²SCAN, electronic permittivities of main-group and closed-shell compounds were typically 4% too high (65 crystals), and static ones under 20 were 4% off (85, mostly measured at room temperature)."}, "notes": ["The indices and the reflectance, at normal incidence, hold well below the gap and above the vibrations, and the polarisability is by Clausius and Mossotti's relation. A single permittivity is a mean over directions, and the single index and the reflectance follow from the mean electronic permittivity. The principal indices are listed lowest first, and the birefringence is their spread.", "Tensors have x along a and y in the plane of a and b, and a Born tensor is that of the atom at its site's listed position, with a row for each direction of the field. An element's sites are numbered in the structure's order.", "The listed frequencies are harmonic, at Γ and transverse, with each degenerate set given once. Stability away from Γ wasn't calculated.", "The remaining notes are on the crystal's structure and ground state.", "The gap in r²SCAN is typically 20 to 30% too narrow, by our tests."], "values": {"static_permittivity": 9.1, "electronic_permittivity": 2.61, "ionic_permittivity": 6.49, "refractive_index": 1.62, "principal_refractive_indices": [1.56, 1.633, 1.651], "birefringence": 0.092, "reflectance_below_the_gap": 0.055, "electronic_polarisability_Å3_per_formula_unit": 10.7, "static_permittivity_tensor": [[10.1, 0, 0], [0, 11.6, 0], [0, 0, 5.57]], "electronic_permittivity_tensor": [[2.73, 0, 0], [0, 2.67, 0], [0, 0, 2.43]], "born_charges_e": [{"site": "Li1", "mean": 1.05, "tensor": [[1.05, 0.13, 0], [0.05, 1.15, 0], [0, 0, 0.95]]}, {"site": "Li2", "mean": 0.95, "tensor": [[1.05, 0.07, 0], [0.08, 0.82, 0], [0, 0, 0.99]]}, {"site": "Ca", "mean": 2.39, "tensor": [[2.38, 0.06, 0], [-0.09, 2.37, 0], [0, 0, 2.42]]}, {"site": "B", "mean": 1.88, "tensor": [[2.63, -0.17, 0], [-0.15, 2.53, 0], [0, 0, 0.49]]}, {"site": "O1", "mean": -1.62, "tensor": [[-2.24, -0.32, 0], [-0.22, -1.49, 0], [0, 0, -1.12]]}, {"site": "O2", "mean": -1.67, "tensor": [[-1.56, 0.08, 0], [0.04, -2.31, 0], [0, 0, -1.15]]}, {"site": "O3", "mean": -1.79, "tensor": [[-2.12, 0.61, 0], [0.58, -1.89, 0], [0, 0, -1.37]]}], "infrared_active_frequencies_cm-1": [94, 160, 180, 185, 218, 219, 246, 246, 308, 309, 322, 323, 344, 378, 394, 416, 453, 486, 525, 530, 540, 604, 613, 647, 651, 745, 928, 932, 1224, 1232, 1286, 1330], "permittivity_that_each_adds": [1.88, 1.01, 0.1, 0.09, 0.54, 0.03, 0.12, 0.05, 0.13, 0.05, 0.22, 0.35, 0.11, 0.31, 0.26, 0.01, 0.27, 0.03, 0.11, 0.32, 0.07, 0.01, 0.0, 0.0, 0.0, 0.08, 0.0, 0.0, 0.14, 0.15, 0.03, 0.03], "other_optical_frequencies_cm-1": [101, 125, 133, 135, 138, 198, 209, 217, 218, 222, 223, 241, 273, 287, 293, 314, 320, 359, 364, 381, 382, 430, 435, 442, 458, 525, 533, 534, 537, 565, 599, 615, 633, 644, 745, 745, 746, 926, 935, 1221, 1305, 1346, 1393], "highest_polar_longitudinal_frequency_cm-1": 1394}, "structure": {"cell": {"a": 8.055, "b": 9.211, "c": 3.464}, "sites": [["Li", "4g", 0.169, 0.4523, 0], ["Li", "4g", 0.4854, 0.8019, 0], ["Ca", "2a", 0, 0, 0], ["B", "4g", 0.2274, 0.7098, 0], ["O", "4g", 0.0711, 0.6499, 0], ["O", "4g", 0.2526, 0.8584, 0], ["O", "4g", 0.3647, 0.6188, 0]], "relaxed_in": "r²SCAN", "starting_structure": "a calculated one from the Materials Project"}, "ground_state": {"method": "r²SCAN", "program": "dft", "energy_above_hull_meV_per_atom": 0, "magnetic_order": "none"}, "notes_on_the_results": {"notes": ["Of the 6.49 that the ions add to the mean permittivity, 1.88 comes from the vibration at 94 cm⁻¹ (kinetic energy 45% Ca, 31% O and 22% Li), 1.01 from that at 160 cm⁻¹ (37% Li, 32% Ca and 30% O) and 0.54 from that at 218 cm⁻¹ (53% Ca, 29% O and 11% Li). The polar vibrations' mean frequency, weighted by what each adds and taken over inverse squares, is 150 cm⁻¹.", "The lowest optical vibration's kinetic energy is 45% Ca, 31% O and 22% Li, and the highest one's 72% B and 27% O.", "The structure's symmetry forbids piezoelectricity."]}, "run_times": {"this_property": ["r²SCAN DFPT Γ-point phonons, permittivity and Born charges with their ground state (26 atoms, 40 k-points, further k-points of its own for the field's response): 39 s on 16 vCPUs (AMD EPYC)."]}}